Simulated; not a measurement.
{"formula": "BaSrAl4O8", "space_group": "P-31m", "property": "spin–orbit splittings at the band edges", "method": {"name": "r²SCAN with spin–orbit coupling", "program": "dft", "known_error": "In our tests on 11 semiconductors with no atom heavier than tellurium, r²SCAN's split-off energies were typically 5% under the measured ones (in Carrier and Wei, arXiv:cond-mat/0403409), while its gaps are usually too narrow, and its spin splittings have had only one test against measurement (Sakano et al., arXiv:1205.3005)."}, "notes": ["The bands, and so the gap, were made self-consistent with spin–orbit coupling, with no atom moved.", "The crystal has an inversion, which with time reversal keeps every level twofold, so no band's spins are split.", "The remaining notes are on the crystal's structure and ground state.", "The gap in r²SCAN is typically 20 to 30% too narrow, by our tests."], "values": {"r²SCAN_gap_without_the_coupling_eV": 5.22, "r²SCAN_gap_with_the_coupling_eV": 5.2, "valence_top_at": "Γ", "conduction_bottom_at": "Γ", "valence_spin_splitting_meV": 0, "valence_spin_splitting_coefficient_α_eV_Å": 0, "conduction_spin_splitting_meV": 0, "conduction_spin_splitting_coefficient_α_eV_Å": 0}, "structure": {"cell": {"a": 5.27, "c": 7.903}, "sites": [["Ba", "1a", 0, 0, 0], ["Sr", "1b", 0, 0, 0.5], ["Al", "4h", "1/3", "2/3", 0.2212], ["O", "2c", "1/3", "2/3", 0], ["O", "6k", 0.3629, 0, 0.2871]], "relaxed_in": "r²SCAN", "starting_structure": "a calculated one from the Open Quantum Materials Database"}, "ground_state": {"method": "r²SCAN", "program": "dft", "energy_above_hull_meV_per_atom": 10, "magnetic_order": "none"}, "notes_on_the_results": {"notes": ["Without the coupling, neither edge is a threefold level that lies clear of the other bands, so no split-off energy is given.", "The remaining notes are on the crystal's structure and ground state.", "The crystal lies 10 meV per atom above another structure of this formula, one from OQMD in space group Imm2."]}, "run_times": {"this_property": ["r²SCAN+SOC single point with band energies (14 atoms, 48 k-points, with a search for the band edges over many further k-points): 13 s on 16 vCPUs (AMD EPYC)."]}}